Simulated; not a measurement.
{"formula": "Tl2BrCl", "space_group": "P4/mmm", "property": "orbital make-up of the electronic states", "method": {"name": "r²SCAN+rVV10, with Löwdin's projections of the states", "program": "our DFT code", "known_error": "In our tests on 61 crystals, our DFT code and VASP agreed within 0.05 eV on a centre and 1 point on a share nine times in ten, but another choice of orbitals often changes a share by 10 to 60% of itself, and typically moves a centre by 0.1 eV, or by 0.3 for an early metal's d and 0.7 for a metal's p."}, "notes": ["Our DFT code projects the states on free atoms' orbitals, made orthogonal by Löwdin's method, and our own script averages over energy, so counts and shares are approximate.", "A shell's centre is the mean energy of the middle 80% of its filled states, over all its element's atoms, and its marks are the means around their 10% and 90% points. Its count includes its share of the bonds, so a formally empty shell has one too.", "Energies are from the valence-band top, and states are counted down to −17 eV. A shell may have gaps between its marks, so its centre is a mean and needn't be a level. Weight in a distant band can pull a mark far out, and the centre too.", "The shares of the highest filled and the lowest empty state are means over any states that are degenerate with them. Those within 0.3 eV can differ, since a flatter band nearby can outweigh that state.", "The rest of the states lies in shells that aren't named, such as most elements' outer s, or in no orbital, as between the atoms.", "These states are calculated without spin–orbit coupling, which would split Br 4p and Tl 6p.", "The remaining notes are on the crystal's structure and ground state.", "Without spin–orbit coupling, the gap in r²SCAN+rVV10 of a halide of Tl or Pb is typically about 10% too narrow.", "With spin–orbit coupling a gap in r²SCAN+rVV10 is usually too narrow, so it needn't be nearer the real one than the gap without."], "caution": "The crystal's structure or ground state is in some doubt; see the notes after the results.", "structure": {"cell": {"a": 4.59, "c": 6.493}, "sites": [["Tl", "1a", 0, 0, 0], ["Tl", "1d", 0.5, 0.5, 0.5], ["Br", "1b", 0, 0, 0.5], ["Cl", "1c", 0.5, 0.5, 0]], "relaxed_in": "r²SCAN+rVV10", "starting_structure": "a calculated one from the Open Quantum Materials Database"}, "values": {"filled_shells": {"Tl 6s": {"electrons_per_atom": 1.9, "centre_eV": -3.9, "lower_mark_eV": -5.2, "upper_mark_eV": -0.8}, "Tl 6p": {"electrons_per_atom": 0.8, "centre_eV": null, "lower_mark_eV": null, "upper_mark_eV": -1.6}, "Br 4p": {"electrons_per_atom": 5.3, "centre_eV": -2.26, "lower_mark_eV": -4.3, "upper_mark_eV": -0.8}, "Cl 3p": {"electrons_per_atom": 5.5, "centre_eV": -2.3, "lower_mark_eV": -3.9, "upper_mark_eV": -1.2}}, "shares_within_0.3_eV_of_the_valence_band_top_percent": {"Br 4p": 44, "Tl 6s": 37, "Cl 3p": 16, "Tl 6p": 3, "the rest": 1}, "shares_within_0.3_eV_of_the_conduction_band_bottom_percent": {"Tl 6p": 83, "Cl 3p": 2, "Tl 6s": 1, "the rest": 14}, "shares_of_the_highest_filled_state_percent": {"Br 4p": 47, "Tl 6s": 38, "Cl 3p": 14, "the rest": 1}, "shares_of_the_lowest_empty_state_percent": {"Tl 6p": 85, "the rest": 15}}, "ground_state": {"method": "r²SCAN+rVV10", "program": "our DFT code", "energy_above_hull_meV_per_atom": 45, "magnetic_order": "none"}, "repeats": [{"of": "the analysis of the shells", "report": ["Where the record gives no value, any figure that this repeat has for it isn't a value either.", "Our own script projected VASP's r²SCAN+rVV10 states of our DFT code's structure on free atoms' orbitals, made orthogonal by Löwdin's method, so counts and shares are approximate.", "Filled states per atom, of the shells that this analysis covers, with their centre, and in brackets their mean energies around the 10% and the 90% mark: Tl 6s, 1.9 electrons at −3.90 eV (−5.21 to −0.82); Tl 6p, 0.8 electrons at −4.49 eV (−14.58 to −1.62); Br 4p, 5.3 electrons at −2.25 eV (−4.33 to −0.85); Cl 3p, 5.5 electrons at −2.29 eV (−3.87 to −1.16).", "Energies are from the valence-band top, and states are counted down to −17 eV. A shell may have gaps between its marks, and a little weight in a distant band can pull either one far out."]}, {"of": "the analysis of the band edges", "report": ["Where the record gives no value, any figure that this repeat has for it isn't a value either.", "Our own script projected VASP's r²SCAN+rVV10 states of our DFT code's structure on free atoms' orbitals, made orthogonal by Löwdin's method, so counts and shares are approximate.", "States within 0.3 eV of the valence-band top: 44% Br 4p, 37% Tl 6s, 16% Cl 3p and 3% Tl 6p. The highest filled state itself is 47% Br 4p, 38% Tl 6s and 14% Cl 3p.", "States within 0.3 eV of the conduction-band bottom: 84% Tl 6p, 2% Cl 3p, 1% Tl 6s and 14% in other orbitals. The lowest empty state itself is 86% Tl 6p and 14% in other orbitals.", "The analysis covers only Tl 6s, Tl 6p, Br 4p and Cl 3p, so any other shell counts among the other orbitals, however large its part."]}], "notes_on_the_results": {"notes": ["Part of Tl 6p lies far down, among the s bands, which pull its lower mark down to −14.6 eV, and can pull its centre too, which comes out at −4.57 eV, so neither is given as a value.", "The remaining notes are on the crystal's structure and ground state.", "Another structure of this formula, one from Alexandria in space group R-3m, lies 8 meV per atom below the crystal."]}, "run_times": {"this_property": ["Our DFT code, r²SCAN+rVV10 single point with density of states (4 atoms, 144 k-points, 1,296-point k-mesh for the density of states): 8 s on 4 vCPUs (AMD EPYC)."]}}